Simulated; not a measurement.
{"formula": "Ti3O(PO4)3", "space_group": "P2_1/m", "property": "electric field gradients and quadrupole couplings", "method": {"name": "r²SCAN+U (U = 1.4 eV on Ti)", "program": "dft", "known_error": "In our tests on 74 crystals, none a known magnet or with a U, 83 quadrupole couplings lay typically 10% from the measured ones, but small ones can be far off, and in four salts with nearly degenerate d orbitals Fe's Mössbauer splittings were mostly 1.6 to 3 times too large."}, "notes": ["The gradients are for atoms at rest. Vzz is the tensor's principal value of largest size. A coupling is the size of eQVzz/h, for the isotope's tabulated quadrupole moment Q (Stone, IAEA, INDC(NDS)-0833, 2021). A site's number counts its element's sites in the structure's order.", "The gradients are those of the magnetic state, whose order, uneven filling of the orbitals or slight distortion can give a site a gradient or an asymmetry that the structure's symmetry forbids. Where it makes a site's atoms differ, the largest is given. An NQR line leaves out the hyperfine field of that order, which would split it.", "The remaining notes are on the crystal's structure and ground state.", "r²SCAN+U can choose the wrong magnetic order, or give one to a crystal that really has none.", "A U can give moments to a compound with one d electron that really has none, as it does the metal SrVO₃, and VO₂, whose ions really pair."], "caution": "Some of these results are doubtful; see the notes after them.", "values": {"sites": {"Ti1": {"Vzz_1e21_V_per_m2": 3.22, "asymmetry": 0.78, "Vzz_axis": "at 31° to its shortest bond (to O)", "isotope": "49Ti", "quadrupole_coupling_size_MHz": 19.2, "highest_NQR_line_MHz": 3.85}, "Ti2": {"Vzz_1e21_V_per_m2": 6.83, "asymmetry": 0.01, "Vzz_axis": "along a (towards a neighbouring O)", "isotope": "49Ti", "quadrupole_coupling_size_MHz": 40.8, "highest_NQR_line_MHz": 8.74}, "Ti3": {"Vzz_1e21_V_per_m2": 2.44, "asymmetry": 0.12, "Vzz_axis": "towards a neighbouring O", "isotope": "49Ti", "quadrupole_coupling_size_MHz": 14.5, "highest_NQR_line_MHz": 3.11}, "P1": {"Vzz_1e21_V_per_m2": -2.19, "asymmetry": 0.44}, "P2": {"Vzz_1e21_V_per_m2": 3.37, "asymmetry": 0.22}, "P3": {"Vzz_1e21_V_per_m2": 3.71, "asymmetry": 0.13}, "O1": {"Vzz_1e21_V_per_m2": 9.0, "asymmetry": 0.4, "isotope": "17O", "quadrupole_coupling_size_MHz": 5.57, "highest_NQR_line_MHz": 1.62}, "O2": {"Vzz_1e21_V_per_m2": 9.89, "asymmetry": 0.26, "isotope": "17O", "quadrupole_coupling_size_MHz": 6.12, "highest_NQR_line_MHz": 1.81}, "O3": {"Vzz_1e21_V_per_m2": 9.07, "asymmetry": 0.71, "isotope": "17O", "quadrupole_coupling_size_MHz": 5.61, "highest_NQR_line_MHz": 1.56}, "O4": {"Vzz_1e21_V_per_m2": 7.73, "asymmetry": 0.43, "isotope": "17O", "quadrupole_coupling_size_MHz": 4.79, "highest_NQR_line_MHz": 1.39}, "O5": {"Vzz_1e21_V_per_m2": 9.71, "asymmetry": 0.45, "isotope": "17O", "quadrupole_coupling_size_MHz": 6.01, "highest_NQR_line_MHz": 1.74}, "O6": {"Vzz_1e21_V_per_m2": -1.64, "asymmetry": 0.99, "isotope": "17O", "quadrupole_coupling_size_MHz": 1.02, "highest_NQR_line_MHz": 0.27}, "O7": {"Vzz_1e21_V_per_m2": 9.26, "asymmetry": 0.3, "isotope": "17O", "quadrupole_coupling_size_MHz": 5.74, "highest_NQR_line_MHz": 1.69}, "O8": {"Vzz_1e21_V_per_m2": 8.69, "asymmetry": 0.18, "isotope": "17O", "quadrupole_coupling_size_MHz": 5.38, "highest_NQR_line_MHz": 1.6}, "O9": {"Vzz_1e21_V_per_m2": 9.38, "asymmetry": 0.07, "isotope": "17O", "quadrupole_coupling_size_MHz": 5.81, "highest_NQR_line_MHz": 1.74}, "O10": {"Vzz_1e21_V_per_m2": 9.53, "asymmetry": 0.21, "isotope": "17O", "quadrupole_coupling_size_MHz": 5.9, "highest_NQR_line_MHz": 1.76}}}, "structure": {"cell": {"a": 7.674, "b": 6.349, "c": 10.287, "beta": 97.98}, "sites": [["Ti", "2a", 0, 0, 0], ["Ti", "2e", 0.2103, 0.25, 0.5568], ["Ti", "2e", 0.6464, 0.25, 0.8139], ["P", "2e", 0.2635, 0.25, 0.2311], ["P", "2e", 0.3002, 0.25, 0.8749], ["P", "2e", 0.7837, 0.25, 0.5196], ["O", "2e", 0.0909, 0.25, 0.1315], ["O", "2e", 0.2142, 0.25, 0.3731], ["O", "2e", 0.3379, 0.25, 0.7285], ["O", "2e", 0.4913, 0.25, 0.9448], ["O", "2e", 0.6655, 0.25, 0.6248], ["O", "2e", 0.8628, 0.25, 0.9009], ["O", "2e", 0.9818, 0.25, 0.5847], ["O", "4f", 0.1992, 0.0534, 0.903], ["O", "4f", 0.2451, 0.5518, 0.5643], ["O", "4f", 0.3682, 0.0541, 0.2087]], "relaxed_in": "r²SCAN+U (U = 1.4 eV on Ti)", "starting_structure": "a calculated one from the Materials Project"}, "ground_state": {"method": "r²SCAN+U", "program": "dft", "energy_above_hull_meV_per_atom": 33, "magnetic_order": "antiferromagnetic"}, "notes_on_the_results": {"notes": ["Where the asymmetry is near 1, Vzz's sign and axis say little.", "The remaining notes are on the crystal's structure and ground state.", "The electrons with a U may settle in several states, and this is the lowest that a search found in this cell."]}, "run_times": {"this_property": ["r²SCAN+U single point with electric field gradients (38 atoms, 72 k-points, spin-polarised): 52 s on 16 vCPUs (AMD EPYC)."]}}